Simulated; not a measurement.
{"formula": "Fr2Sb3", "space_group": "Fmmm", "property": "refractive index and optical absorption", "method": {"name": "r²SCAN+rVV10 by independent particles, moved to HSE06's gap, without excitons, local fields, phonons or spin–orbit coupling", "program": "dft", "known_error": "In our tests on 54 crystals with direct gaps over 1.2 eV, it missed the refractive index measured below the gap by 3% on average, while Abbe numbers were about a quarter too high, and absorption near the edge was often only half the measured."}, "notes": ["Local fields, which are strong in a molecule or a molecular ion, would lower the index most along its bonds, and can halve the birefringence. If p, d or f levels of Sb form a band edge, spin–orbit coupling mixes them, which can brighten a weak or forbidden transition, though not one that parity forbids, and can shrink the spread between polarisations.", "Coordinates of k are in the reciprocal axes of the conventional cell.", "The remaining notes are on the crystal's structure and ground state.", "Nearly all the compounds of Fr from which the hull is built are copies of like elements' compounds, so a missing competing phase is likelier than usual."], "caution": "Some of these results are doubtful; see the notes after them.", "structure": {"cell": {"a": 10.039, "b": 11.628, "c": 16.897}, "sites": [["Fr", "8f", 0.25, 0.25, 0.25], ["Fr", "8h", 0, 0.2436, 0], ["Sb", "8i", 0, 0, 0.3353], ["Sb", "16n", 0.2393, 0, 0.4179]], "relaxed_in": "r²SCAN+rVV10", "starting_structure": "a guess, made by putting other elements into another crystal's structure, with its cell estimated from like compounds, by learned potentials and a fit to DFT's volumes"}, "values": {"refractive_index_at_long_wavelengths": 3.03, "electronic_permittivity": 9.18, "refractive_index_at_589_nm": 2.55, "refractive_index_at_589_nm_by_polarisation": {"along a": 2.65, "along b": 2.42, "along c": 2.59}, "birefringence_at_long_wavelengths": 1.085, "birefringence_at_589_nm": 0.228, "abbe_number": null, "onset_of_direct_absorption_at_1_per_μm_eV": 0.78, "onset_above_band_gap_eV": 0.16, "onset_of_direct_absorption_at_10_per_μm_eV": 1.16, "direct_absorption_at_589_nm_per_μm": 2.1, "efficiency_of_an_ideal_solar_cell_0.5_μm_thick_by_direct_absorption_percent": 17.2}, "ground_state": {"method": "r²SCAN+rVV10", "program": "dft", "energy_above_hull_meV_per_atom": 18, "magnetic_order": "none"}, "notes_on_the_results": {"notes": ["Every transition is moved up by 0.18 eV, which makes the least direct gap 0.70 eV, as in HSE06. The band gap in HSE06 is 0.61 eV, and without phonons nothing is absorbed between the two.", "The transition across r²SCAN+rVV10's least direct gap, at a point near k = (0.1, 1, 0), is weak: its Kane energy 2|p|²/m is 0.08 eV, as a mean over polarisations (0.00 along a, 0.25 along b and 0.00 along c). The first transition at that point whose mean Kane energy is 1 eV or more lies 1.63 eV higher.", "Some polarisation reaches 1 per μm at 0.76 eV, and at 1.11 eV all of them do, a spread of 0.35 eV. By axis, it is first reached at 0.76 eV along a, 0.99 eV along b and 1.11 eV along c.", "Up to 8 eV, the mean ε₂, smoothed by 0.1 eV, has peaks of 13 at 1.3 eV, 8.0 at 2.8 eV, 9.8 at 4.5 eV and 3.6 at 7.3 eV.", "Light of 589 nm lies above the direct gap, so the index there is the real part of a complex one, which we haven't tested and which can change fast with the wavelength. The mean index rises by 1.1249 from 656 to 486 nm, for an Abbe number of 1.4, which doesn't count, since the crystal absorbs at or near those wavelengths.", "Sunlight (AM1.5G) offers 61.7 mA/cm² above the band gap of 0.61 eV, of which a film 500 nm thick on a mirror, with no reflection at its front, absorbs 54.8 by direct transitions. With only the radiative loss of a perfect absorber with that gap, a film's efficiency would be 17.2%.", "Spin–orbit coupling, which is left out, narrows the least direct gap by 0.07 eV, and may move the onsets by as much.", "The onsets share the error of HSE06's gap. In our tests on 27 semiconductors to which it gave under 1 eV, HSE06 missed the measured gap by 0.2 eV on average.", "The remaining notes are on the crystal's structure and ground state.", "In r²SCAN+rVV10, a gap as narrow as this crystal's is often half the real one, or less."]}, "run_times": {"this_property": ["HSE06 single point with band energies (10 atoms, 3×3×3 k-mesh, bands at 6 k-points): 23 s on 32 vCPUs (Intel Xeon).", "r²SCAN+rVV10 single point with independent-particle optics, 2 runs (10 atoms, 75 k-points): 94 s (1 k-point for the optics, 20 empty bands) and 24 min (80 empty bands, k·p interpolation between the k-points) on 4 vCPUs (Intel Xeon).", "Together these used 1.9 vCPU-hours."]}}